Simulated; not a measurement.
{"formula": "AuSbSe", "space_group": "Pca2_1", "property": "Bader charges", "method": {"name": "r²SCAN+rVV10, with Bader's analysis of the density", "program": "our DFT code", "known_error": "In our tests on over 100 crystals, our DFT code's and VASP's mean charges of an element differed by 0.01 e in the median, and by about 0.3 e at most, in perchlorates, where our DFT code's match a calculation with all the electrons."}, "notes": ["A Bader charge is not an oxidation state: in a salt it's usually smaller, and in an alloy it also counts how the atoms share the space.", "Our own script averages the atoms' charges, and gives any maximum of the density on a bond between two like atoms of a non-metal or metalloid to those atoms.", "The values leave out spin–orbit coupling.", "The remaining notes are on the crystal's structure and ground state.", "Without spin–orbit coupling, a narrow gap in r²SCAN+rVV10 of a compound of Sb, Te, Hg or Tl can be too wide as well as too narrow."], "caution": "The crystal's structure or ground state is in some doubt; see the notes after the results.", "structure": {"cell": {"a": 8.351, "b": 6.231, "c": 6.003}, "sites": [["Au", "4a", 0.0037, 0.2469, 0], ["Sb", "4a", 0.1064, 0.3674, 0.4002], ["Se", "4a", 0.1006, 0.8681, 0.1133]], "relaxed_in": "r²SCAN+rVV10", "starting_structure": "a calculated one from the Alexandria database"}, "values": {"mean_charges_e": {"Au": -0.28, "Sb": 0.7, "Se": -0.41}, "mean_basin_volumes_Å3": {"Au": 24.6, "Sb": 26.4, "Se": 27.1}}, "ground_state": {"method": "r²SCAN+rVV10", "program": "our DFT code", "energy_above_hull_meV_per_atom": 31, "magnetic_order": "none"}, "notes_on_the_results": {"notes": ["The remaining notes are on the crystal's structure and ground state.", "Another structure of this formula, one built by analogy with a form of AuSbTe, in space group C2/c, lies 30 meV per atom below the crystal."]}, "run_times": {"this_property": ["Our DFT code, r²SCAN+rVV10 single point with Bader charges (12 atoms, 108 k-points): 38 s on 4 vCPUs (AMD EPYC)."]}}